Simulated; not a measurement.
{"formula": "Ag6SbBr12", "space_group": "R-3", "property": "relaxed structure and formation energy", "method": {"name": "r²SCAN+rVV10", "program": "dft"}, "notes": ["The values with spin–orbit coupling rest on a further run, with no atom moved. All the others leave it out.", "The hull is built from a list of measured and predicted phases of these elements, in the same method. Most of those were relaxed by a learned potential and then loosely by DFT, which in a few left the potential's cell as it was.", "In our tests the cohesive energies of 22 transition metals missed by 0.4 eV per atom on average, and a compound carries its elements' errors in proportion.", "The states at the Fermi level are averaged over about 0.1 eV.", "A label such as Br1 counts that element's sites, in the structure's order.", "The formation energy is relative to fcc Ag, rhombohedral Sb and solid Br₂."], "caution": "Some of these results are doubtful; see the notes after them.", "values": {"formation_energy_eV_per_atom": -0.396, "energy_above_hull_meV_per_atom": 40, "cohesive_energy_eV_per_atom": 2.48, "band_gap_eV": 0.0, "states_at_fermi_level_per_eV_per_atom": 0.36, "unenhanced_sommerfeld_coefficient_mJ_per_K2_per_mol_of_atoms": 0.84, "density_g_per_cm3": 5.44, "volume_Å3_per_atom": 27.74, "magnetic_order": "none", "formation_energy_with_spin_orbit_eV_per_atom": -0.392, "band_gap_with_spin_orbit_eV": 0.0, "states_at_fermi_level_with_spin_orbit_per_eV_per_atom": 0.37, "dimensions_of_bonding": 3, "is_polar": false, "nearest_neighbours_Å": {"Ag–Br": 2.62, "Sb–Br": 2.74}, "neighbours": {"Ag": "5 Br at 2.62 to 2.95 Å", "Sb": "6 Br at 2.74 Å [SbBr₆ octahedron]", "Br1": "3 Ag (2 at 2.62 and 1 at 2.79 Å)", "Br2": "2 Ag at 2.72 and 2.95 Å and 1 Sb at 2.74 Å"}, "shortest_distances_of_other_pairs_Å": {"Ag–Ag": 3.87}, "lowest_mixture_of_other_formulas": [{"formula": "Ag5Br6", "space_group": "C2/m", "share_of_atoms": 0.579, "formation_energy_eV_per_atom": -0.418, "structure_is_from": "Alexandria"}, {"formula": "AgSbBr6", "space_group": "P4_2/m", "share_of_atoms": 0.421, "formation_energy_eV_per_atom": -0.46, "structure_is_by_analogy": true}], "energy_above_that_mixture_meV_per_atom": 40}, "structure": {"cell": {"a": 11.816, "c": 13.076}, "sites": [["Ag", "18f", 0.0222, 0.2615, 0.6568], ["Sb", "3a", 0, 0, 0], ["Br", "18f", 0.0079, 0.1895, 0.3776], ["Br", "18f", 0.0007, 0.186, 0.874]], "relaxed_in": "r²SCAN+rVV10", "before_relaxation": {"source": "a calculated one from the Alexandria database", "space_group": "R-3", "cell": {"a": 11.219, "c": 19.684}, "sites": [["Ag", "18f", 0.0418, 0.2661, 0.6625], ["Sb", "3a", 0, 0, 0], ["Br", "18f", 0.0298, 0.2059, 0.3848], ["Br", "18f", 0.0846, 0.234, 0.9158]]}}, "notes_on_the_results": {"notes": ["DFT reaches this structure both by itself and after a learned potential has taken the relaxation's first steps. No distortion of lower symmetry was looked for, except any that an order of spins or orbitals brings, so the crystal may be unstable against one.", "The crystal's relaxation moved far from the starting structure.", "Through its 5 Br, Ag shares an edge with 1 Ag, and corners with 6 Ag (Ag–Br–Ag 112 to 144°) and 2 Sb. Through its 6 Br, Sb shares corners with 12 Ag.", "The crystal's strongest bonds, judged by their lengths, formed layers before its relaxation, and now form a three-dimensional network. A bond that joins them, Ag–Br, has shortened from 5.04 to 2.95 Å.", "No lower state came from starting with parallel or opposed spins.", "By the formula's charges, there are holes on its Ag or its anions, which r²SCAN+rVV10 may spread too far. So the real crystal may have moments or a gap, as most other salts with such holes do in our calculations."], "on_the_method": {"known_error": "On compounds with a large volume per atom in our tests, it missed measured formation enthalpies by 0.06 eV per atom and volumes by 1.7% on average. Its competing phases and elements may have used any of our builds. Put on one zero, their energies agreed within 0.13 meV per atom in nine of ten, but about one magnetic run in fifty ended in another state."}}, "run_times": {"relaxation_and_ground_state": ["The learned potential PET-MAD, first guess at the structure, which DFT may not use (19 atoms): 11 s on 4 vCPUs (Intel Xeon).", "r²SCAN+rVV10 single point, 17 runs: from 5 s to 96 s (both of those: 19 atoms, 54 k-points, spin-polarised, light settings) on 16 vCPUs, summing to 7.1 min.", "r²SCAN+rVV10 relaxation, 5 runs (19 atoms): from 7 s (32 k-points, 2 steps) to 67 s (3×3×3 k-mesh, spin-polarised, 15 steps) on 16 vCPUs, summing to 2.2 min.", "r²SCAN+rVV10 single point with band energies (19 atoms, 100 k-points, bands at 78 k-points): 40 s on 16 vCPUs (Intel Xeon).", "r²SCAN+rVV10 single point with density of states (19 atoms, 54 k-points, 432-point k-mesh for the density of states): 9 s on 16 vCPUs (AMD EPYC).", "r²SCAN+rVV10+SOC single point with density of states (19 atoms, 54 k-points, 432-point k-mesh for the density of states): 1.8 min on 16 vCPUs (Intel Xeon).", "Together these used 3.2 vCPU-hours."]}}